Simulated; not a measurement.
{"formula": "Rh2Ge3Se3", "space_group": "R-3", "property": "point defect", "of": {"defect": "F on Se's site", "site": ["Se", "18f", 0.0242, 0.1866, 0.3338]}, "method": {"name": "HSE06 supercell at one k-point, with the atoms held where r²SCAN left them after a search in PBEsol, and corrected for its size", "program": "VASP 6.6.1, with our DFT code for the band gap and the permittivities, our DFT code for the step to the valence-band top, and pydefect 0.10.1 for the correction", "known_error": "Twenty donors' levels were 0.13 eV from measured ones on average, but the eight deeper than 0.1 eV were 0.3 off and the worst 1.2. Any check of this hybrid's levels against measurement, here or in the notes, used r²SCAN's step from the supercell's highest filled level to the valence-band top. None was repeated with the hybrid's own step, which is used here. That step is calculated in our DFT code, and is taken to be the same in VASP."}, "notes": ["Only the nearest neighbours are listed, so longer bonds may be left out."], "caution": "Some of these results are doubtful; see the notes after them.", "structure": {"cell": {"a": 12.125, "c": 14.93}, "sites": [["Rh", "6c", 0, 0, 0.2469], ["Rh", "18f", 0.0011, 0.4973, 0.2491], ["Ge", "18f", 0.0106, 0.174, 0.8391], ["Ge", "18f", 0.0587, 0.6036, 0.106], ["Se", "18f", 0.0242, 0.1866, 0.3338], ["Se", "18f", 0.0509, 0.597, 0.5966]], "relaxed_in": "r²SCAN", "starting_structure": "a calculated one from the Materials Project"}, "values": {"host_band_gap_eV": 0.97, "stable_charges": [1, -1], "further_charges_may_be_stable": true, "transition_levels": [{"charges": "+1/-1", "above_valence_band_eV": 0.7, "below_conduction_band_eV": 0.27}]}, "ground_state": {"method": "r²SCAN", "program": "our DFT code", "energy_above_hull_meV_per_atom": 0, "magnetic_order": "none"}, "notes_on_the_results": {"notes": ["Charges from +1 to −3 were calculated, in a supercell of 64 atoms whose images lie 12.1 Å apart. There, at one mean-value k-point, away from Γ, VASP relaxed 22 defect structures with PBEsol, and then, with r²SCAN, the best at each charge that the defect held. A relaxation stops, often at its first step in the second functional, once it is predicted to gain under 4 meV more in the first or 8 meV in the second, and that gain is counted. One that runs out of steps may have up to 50 meV left. The size correction (after Kumagai and Oba) uses a static permittivity of 22. Of two sites it is on the one that is lowest at a charge of +1, by 0.04 eV in PBEsol. Its other charges were started only there, and on another site its levels may differ.", "VASP then ran HSE06 on four of the defect's structures and on the perfect cell, with the atoms held. Those are the states that were stable in r²SCAN or might become so, and the hybrid hasn't tested any other charge. The valence-band top is the perfect cell's highest level, moved by HSE06's own step from its k-point to the true top, and the gap of 1.0 eV is HSE06's by our DFT code. The step from the perfect cell's highest filled level to the valence-band top is 0.70 eV, by two HSE06 runs in our DFT code on r²SCAN's structures: the perfect supercell at its one k-point, and the crystal's own cell on a k-mesh. Having only one k-point shifts that level, usually downwards through the exact exchange, and counting the step from it cancels that error.", "A carrier is widely spread in the hybrid. In so small a cell its exchange with itself and the size correction then make its level too deep, so that isn't settled.", "A charge of −2 isn't counted, since its last carriers are probably the band's own, which only so small a cell holds near the defect.", "As the Fermi level rises through the gap, the defect's charge seems to go from +1 to −1, then −2. (+1/−1) lies 0.70 eV above the valence-band top and 0.27 eV below the conduction-band bottom. It takes more than one electron at once, but there the charge 0 lies 0.08 eV higher, so near that a negative U isn't shown. (−1/−2) isn't settled, and came out 0.75 eV above the valence-band top and 0.22 eV below the conduction-band bottom.", "Counting from the valence-band top, the study from r²SCAN's energies, in the same gap, has (+1/−1) at 0.61 eV.", "At a charge of +1, it has 1 Ge at 1.93 Å and 1 Rh at 2.54 Å, where Se had 2 Rh at 2.50 to 2.55 Å and 2 Ge at 2.52 to 2.68 Å (of which 1 Rh is now 2.81 Å away and 1 Ge is now 3.44 Å away), and lies 0.6 Å off the site. At a charge of −1, it has 1 Ge at 1.89 Å, where Se had 2 Rh at 2.50 to 2.55 Å and 2 Ge at 2.52 to 2.68 Å (of which 2 Rh are now 2.76 to 2.98 Å away and 1 Ge is now 2.90 Å away), and lies 1.0 Å off the site. At a charge of −2, with one unpaired electron and 57% of the atoms' spin on five Rh, it has 1 Ge at 1.90 Å, where Se had 2 Rh at 2.50 to 2.55 Å and 2 Ge at 2.52 to 2.68 Å (of which 2 Rh are now 2.79 to 3.01 Å away and 1 Ge is now 2.88 Å away), and lies 1.0 Å off the site.", "At a charge of −2 a carrier has a wide orbital, which in so small a cell gains up to 0.10 eV too much by exchange with itself, so it may be bound that much less.", "That near the conduction-band bottom, and at so high a charge, (−1/−2) may not lie in the gap at all, given the error of the correction for the cell's size.", "The remaining notes are on the crystal's structure and ground state.", "At its size, the gap in r²SCAN is typically 20 to 40% too narrow, by our tests, and can be under half the real one."]}, "run_times": {"this_property": ["Our DFT code, r²SCAN single point (32 atoms, 3×3×3 k-mesh): 26 s on 4 vCPUs (AMD EPYC).", "Our DFT code, HSE06 single point with band energies (32 atoms, 32 k-points, bands at 1 k-point): 5.1 min on 32 vCPUs (AMD EPYC).", "Our DFT code, HSE06 single point (32 atoms, 32 k-points): 3.8 min on 32 vCPUs (AMD EPYC).", "Our DFT code, r²SCAN single point with band energies (32 atoms, 32 k-points, bands at 4 k-points): 14 s on 16 vCPUs (AMD EPYC).", "Our DFT code, r²SCAN DFPT Γ-point phonons, permittivity and Born charges with their ground state (32 atoms, 54 k-points, further k-points of its own for the field's response): 10 min on 16 vCPUs (AMD EPYC).", "pydefect, finite-size charge corrections, 29 runs: 2 to 3 s each on 4 vCPUs (AMD EPYC), summing to 61 s.", "Our DFT code, HSE06 single point of the perfect supercell for the step to the valence-band top (64 atoms, 1 k-point): 52 s on 16 vCPUs (Intel Xeon).", "Our DFT code, HSE06 single point with band edges for the step to the valence-band top (32 atoms, 27 k-points): 79 s on 16 vCPUs (Intel Xeon).", "Its runs, timed or not, include those on the perfect crystal, and the semilocal search for the defect's structures."]}}